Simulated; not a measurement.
{"formula": "ScMgIrZn", "space_group": "F-43m", "property": "orbital make-up of the electronic states", "method": {"name": "r²SCAN, with Löwdin's projections of the states", "program": "our DFT code", "known_error": "In our tests on 61 crystals, our DFT code and VASP agreed within 0.05 eV on a centre and 1 point on a share nine times in ten, but another choice of orbitals often changes a share by 10 to 60% of itself, and typically moves a centre by 0.1 eV, or by 0.3 for an early metal's d and 0.7 for a metal's p."}, "notes": ["Our DFT code projects the states on free atoms' orbitals, made orthogonal by Löwdin's method, and our own script averages over energy, so counts and shares are approximate.", "A shell's centre is the mean energy of the middle 80% of its filled states, over all its element's atoms, and its marks are the means around their 10% and 90% points. Its count includes its share of the bonds, so a formally empty shell has one too.", "In our tests against measurement (in arXiv:1505.05245 and arXiv:2007.11150), r²SCAN put the d states of Zn and Cd 1.6 to 3.2 eV too high.", "Energies are from the Fermi level, and states are counted down to −12 eV, or −17 for Sc 3d and Zn 3d. A shell may have gaps between its marks, so its centre is a mean and needn't be a level. Weight in a distant band can pull a mark far out, and the centre too.", "Densities of states are of both spins, and are converged to about 5%, except beside narrow peaks and in dips. Those at the Fermi level are averaged over about 0.1 eV, so beside a steep edge they take in its tail.", "The d shell of Sc is wide enough to take in part of the neighbours' states, so its weight in the filled states and at the Fermi level can be too high.", "These states are calculated without spin–orbit coupling, which would split Ir 5d."], "caution": "Some of these results are doubtful; see the notes after them.", "structure": {"cell": {"a": 6.407}, "sites": [["Sc", "4a", 0, 0, 0], ["Mg", "4b", 0.5, 0.5, 0.5], ["Ir", "4c", 0.25, 0.25, 0.25], ["Zn", "4d", 0.75, 0.75, 0.75]], "relaxed_in": "r²SCAN", "starting_structure": "a calculated one from the Alexandria database"}, "values": {"filled_shells": {"Sc 3d": {"electrons_per_atom": 2.1, "centre_eV": -2.25, "lower_mark_eV": -4.8, "upper_mark_eV": -0.2}, "Ir 5d": {"electrons_per_atom": 8.4, "centre_eV": -2.5, "lower_mark_eV": -3.7, "upper_mark_eV": -1.5}, "Zn 3d": {"electrons_per_atom": 10.0, "centre_eV": -7.56, "lower_mark_eV": -7.6, "upper_mark_eV": -7.5}}, "states_at_the_fermi_level_per_eV_per_atom": 0.52, "mean_states_per_eV_per_atom_in_ranges_from_the_fermi_level": {"−1.5 to 0 eV": 0.39, "−0.3 to 0 eV": 0.6, "0 to 0.3 eV": 0.51, "0 to 1.5 eV": 0.39}, "shares_at_the_fermi_level_percent": {"Sc 3d": 38, "Ir 5d": 22, "Zn 3d": 1, "the rest": 40}, "states_at_the_fermi_level_per_eV_per_atom_of_its_element": {"Sc 3d": 0.79, "Ir 5d": 0.45, "Zn 3d": 0.012}}, "ground_state": {"method": "r²SCAN", "program": "our DFT code", "energy_above_hull_meV_per_atom": 82, "magnetic_order": "none"}, "notes_on_the_results": {"notes": ["Within 1.5 eV of the Fermi level the density of states, per eV and atom and averaged over about 0.1 eV, is highest (0.62) at −0.25 eV. It stays above half of that from −0.88 to +1.08 eV. Within 1.5 eV of the Fermi level it is lowest (0.12) at −1.25 eV.", "The rest of the states lies in shells that aren't named, such as most elements' outer s, or in no orbital, as between the atoms. At the Fermi level it is so large that the named shells are a poor description. Most metals' empty p shells aren't projected on, so their neighbours' counts and shares take in part of that weight."]}, "run_times": {"this_property": ["Our DFT code, r²SCAN single point with density of states (4 atoms, 10×10×10 k-mesh, 18×18×18 k-mesh for the density of states): 21 s on 4 vCPUs (AMD EPYC)."]}}